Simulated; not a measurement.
{"formula": "La3Ag3Bi4", "space_group": "I-43d", "property": "spin–orbit splittings at the band edges", "method": {"name": "r²SCAN with spin–orbit coupling", "program": "dft", "known_error": "In our tests on 11 semiconductors with no atom heavier than tellurium, r²SCAN's split-off energies were typically 5% under the measured ones (in Carrier and Wei, arXiv:cond-mat/0403409), while its gaps are usually too narrow, and its spin splittings have had only one test against measurement (Sakano et al., arXiv:1205.3005)."}, "notes": ["The bands, and so the gap, were made self-consistent with spin–orbit coupling, with no atom moved.", "Coordinates of k are in the reciprocal axes of the conventional cell.", "The remaining notes are on the crystal's structure and ground state.", "The ground state's band edges weren't searched for again with spin–orbit coupling, so its gap with that may be too wide. The ground state's two gaps alone don't show whether spin–orbit coupling has inverted the bands.", "With spin–orbit coupling a gap in r²SCAN+rVV10 is usually too narrow, unless the bands are inverted, so it needn't be nearer the real one than the gap without."], "caution": "Some of these results are doubtful; see the notes after them.", "values": {"r²SCAN_gap_without_the_coupling_eV": 0.66, "r²SCAN_gap_with_the_coupling_eV": 0.41, "valence_top_at": "near k = (0.33, 0.02, 0.02)", "conduction_bottom_at": "near k = (0.02, 0.02, 0.02)", "valence_spin_splitting_meV": 8, "conduction_spin_splitting_meV": 12}, "structure": {"cell": {"a": 10.351}, "sites": [["La", "12a", 0.375, 0, 0.25], ["Ag", "12b", 0.875, 0, 0.25], ["Bi", "16c", 0.085, 0.085, 0.085]], "relaxed_in": "r²SCAN+rVV10", "starting_structure": "a calculated one from the Alexandria database"}, "ground_state": {"method": "r²SCAN+rVV10", "program": "dft", "energy_above_hull_meV_per_atom": 38, "magnetic_order": "none"}, "notes_on_the_results": {"notes": ["In so narrow a gap the coupling may have inverted the bands, which this calculation doesn't check.", "Without the coupling, neither edge is a threefold level that lies clear of the other bands, so no split-off energy is given.", "Spins at the valence edge: the band's two branches lie 7.9 meV apart. The edge is a valley away from the k-points at which time reversal makes them meet, so it has no linear coefficient.", "Spins at the conduction edge: the band's two branches lie 12 meV apart. The edge lies 0.022 Å⁻¹ from Γ, where time reversal makes them meet, and 5.9 meV lower than the band there. At Γ the level is fourfold, or nearly, so no one linear coefficient describes it. In the directions that were tried, a step of 0.004 Å⁻¹ parts the two levels nearest the gap as an α of up to 0.18 eV Å would, which doesn't count.", "The remaining notes are on the crystal's structure and ground state.", "At its size, the gap in r²SCAN+rVV10 is typically 20 to 40% too narrow, by our tests, and can be under half the real one."]}, "run_times": {"this_property": ["r²SCAN single point, 2 runs (20 atoms): 13 s (3×3×3 k-mesh) and 27 s (5×5×5 k-mesh) on 4 vCPUs (AMD EPYC).", "r²SCAN single point with band energies, 2 runs (20 atoms, 4×4×4 k-mesh, bands at 20 k-points): 18 to 19 s each on 16 vCPUs (AMD EPYC).", "r²SCAN single point with band energies (20 atoms, 4×4×4 k-mesh, bands at 9 k-points): 30 s on 4 vCPUs (AMD EPYC).", "r²SCAN+SOC single point with band energies (20 atoms, 3×3×3 k-mesh, with a search for the band edges over many further k-points): 2.2 min on 16 vCPUs (AMD EPYC).", "Together these used 51 vCPU-minutes."]}}